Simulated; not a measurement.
{"formula": "Sc5Co4Sn", "space_group": "P4/mmm", "property": "orbital make-up of the electronic states", "method": {"name": "r²SCAN, with Löwdin's projections of the states", "program": "our DFT code", "known_error": "In our tests on 61 crystals, our DFT code and VASP agreed within 0.05 eV on a centre and 1 point on a share nine times in ten, but another choice of orbitals often changes a share by 10 to 60% of itself, and typically moves a centre by 0.1 eV, or by 0.3 for an early metal's d and 0.7 for a metal's p."}, "notes": ["Our DFT code projects the states on free atoms' orbitals, made orthogonal by Löwdin's method, and our own script averages over energy, so counts and shares are approximate.", "A shell's centre is the mean energy of the middle 80% of its filled states, over all its element's atoms, and its marks are the means around their 10% and 90% points. Its count includes its share of the bonds, so a formally empty shell has one too.", "Energies are from the Fermi level, and states are counted down to −12 eV, or −17 for Sc 3d, Sn 5s and Sn 5p. A shell may have gaps between its marks, so its centre is a mean and needn't be a level. Weight in a distant band can pull a mark far out, and the centre too.", "Densities of states are of both spins, and are converged to about 5%, except beside narrow peaks and in dips. Those at the Fermi level are averaged over about 0.1 eV, so beside a steep edge they take in its tail.", "The rest of the states lies in shells that aren't named, such as most elements' outer s, or in no orbital, as between the atoms. Most metals' empty p shells aren't projected on, so their neighbours' counts and shares take in part of that weight.", "The d shell of Sc is wide enough to take in part of the neighbours' states, so its weight in the filled states and at the Fermi level can be too high.", "These states are calculated without spin–orbit coupling, which would split Sn 5p.", "The remaining notes are on the crystal's structure and ground state.", "r²SCAN puts the magnetic metals Cr, Fe and Co too low in energy beside many of their compounds, so one that has been made can seem unstable, most of all where that element is among its competing phases.", "r²SCAN can give a metal moments that are too large, or that the real one lacks, and can choose the wrong order."], "values": {"filled_shells": {"Sc 3d": {"electrons_per_atom": 2.0, "centre_eV": -1.78, "lower_mark_eV": -3.6, "upper_mark_eV": -0.5}, "Co 3d": {"electrons_per_atom": 7.9, "centre_eV": -1.79, "lower_mark_eV": -2.9, "upper_mark_eV": -0.8}, "Sn 5s": {"electrons_per_atom": 1.4, "centre_eV": -8.07, "lower_mark_eV": -10.2, "upper_mark_eV": -3.8}, "Sn 5p": {"electrons_per_atom": 3.1, "centre_eV": -3.26, "lower_mark_eV": -6.8, "upper_mark_eV": -1.1}}, "states_at_the_fermi_level_per_eV_per_atom": 0.31, "mean_states_per_eV_per_atom_in_ranges_from_the_fermi_level": {"−1.5 to 0 eV": 1.21, "−0.3 to 0 eV": 0.37, "0 to 0.3 eV": 0.29, "0 to 1.5 eV": 0.61}, "shares_at_the_fermi_level_percent": {"Sc 3d": 45, "Co 3d": 17, "Sn 5p": 6, "the rest": 31}, "states_at_the_fermi_level_per_eV_per_atom_of_its_element": {"Sc 3d": 0.28, "Co 3d": 0.13, "Sn 5s": 0.015, "Sn 5p": 0.19}}, "structure": {"cell": {"a": 3.204, "c": 16.566}, "sites": [["Sc", "1a", 0, 0, 0], ["Sc", "2g", 0, 0, 0.1873], ["Sc", "2g", 0, 0, 0.3732], ["Co", "2h", 0.5, 0.5, 0.0945], ["Co", "2h", 0.5, 0.5, 0.2861], ["Sn", "1d", 0.5, 0.5, 0.5]], "relaxed_in": "r²SCAN", "starting_structure": "a calculated one from the Alexandria database"}, "ground_state": {"method": "r²SCAN", "program": "our DFT code", "energy_above_hull_meV_per_atom": 50, "magnetic_order": "ferromagnetic"}, "notes_on_the_results": {"notes": ["Within 1.5 eV of the Fermi level the density of states, per eV and atom and averaged over about 0.1 eV, is highest (2.13) at the lower end of that range. Within 1.5 eV of the Fermi level it is lowest (0.29) at +0.15 eV."]}, "run_times": {"this_property": ["Our DFT code, r²SCAN single point with density of states (10 atoms, 363 k-points, 1,600-point k-mesh for the density of states, spin-polarised): 41 s on 16 vCPUs (AMD EPYC)."]}}